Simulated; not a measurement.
{"material": "P-3m1 PtSe₂(0001) on R-3m SnSb₂Te₄(0001)", "family": "metals on semiconductors and insulators", "design": {"substrate": "SnSb2Te4", "film": "PtSe2", "fit": 1}, "method": "One abrupt interface between two stoichiometric slabs in vacuum, at 0 K, with the film strained to the substrate. Indices are on the axes of each space group's standard setting. Each crystal was relaxed beforehand in r²SCAN+rVV10 in VASP. The learned potential PET-MAD ranked its faces and endings, and with D3 chose the arrangement, and but for magnetic metals and some other magnets set the film's thinning and inner displacements and each slab's far face, which DFT holds as they are. r²SCAN+rVV10 in our DFT code (PAW, 480 eV, dipole correction) relaxed up to 6 Å on each side of the interface, and the same atoms of each slab alone, for up to three pairs of endings. The values are those of the pair with the highest work of separation less the cost of its two cuts, which is the potential's less what the bare slabs gain in DFT. Band edges are those of the unstrained bulk crystals in HSE06, plus any spin–orbit shift from r²SCAN in VASP, lined up by the atoms' potentials in each slab's middle, and followed to the interface along any field there.", "check_against_measurements": {"summary": "The barriers were compared with published measurements on 249 pairs, whatever face was measured and with a pair's two barriers related by its measured gap, and were 0.45 eV off for electrons and 0.53 for holes (root mean square), with the largest misses on wide gaps. Their differences between two substrates under one metal beat predicting none, though for electrons only narrowly without the gaps of over 5 eV, but those between two metals on one substrate didn't: they were 0.44 eV off against 0.38, though 70% of those measured at 0.2 eV or more had the right sign. The works were compared with those of 62 pairs, mostly from liquid drops on ceramics or glass and then raised by 28% (the median by which the solid metals' calculated surface energies exceed their liquids' measured surface tensions), and were 0.76 J/m² too high on average, most of all on nitrides, SiC and diamond, and their differences were worse than predicting none (1.04 against 0.54 J/m²). The dipole is unchecked. Where two metals' barriers were calculated to differ by 0.65 eV or more, the measured difference was typically a third of that, so a ranking of metals is the calculation's, and may not hold in real contacts. The 25 electron barriers that were calculated at 0.6 eV or less, with 1.5 eV or more for holes, were 0.5 eV too low on average. About a fifth of the library was added after this comparison: most of its magnets, ordered alloys and semimetals, every crystal of over 24 atoms, and those with Pr, Nd or a noble gas. Eleven electron barriers with those metals, seven of them Cr's, were then 0.77 eV off, or 0.43 without Cr on BN, which was 2.2 eV too low. Three more were stopped unfinished.", "properties": {"electron barrier": {"bar": "missed, with an error in a change of substrate of 0.63 eV, against a bar of 0.40 and 1.31 for predicting no change", "least_change_taken_as_resolved": "0.65 eV"}, "hole barrier": {"bar": "missed, with an error in a change of substrate of 0.80 eV, against a bar of 0.40 and 1.71 for predicting no change", "least_change_taken_as_resolved": "0.8 eV"}}, "failed": {"a barrier's change between two metals on one substrate": "an error of 0.44 eV, against a bar of 0.40 and 0.38 for predicting no change", "work of separation": "an error in a change of 1.04 J/m², against a bar of 0.45 and 0.54 for predicting no change"}}, "known_limit": "Against measurements of liquid metals on crystals with a gap, this method's works of separation did worse than predicting no change. They are those of ideal, clean faces, and can be many times the measured ones, above all on diamond, SiC and nitrides. Our DFT code often warns that a k-mesh, which is shifted off Γ, lacks the crystal's symmetry. For 107 bulk crystals with that warning, the HSE06 gaps were within 0.1 eV of VASP's. Its effect on the slabs is untested.", "warnings": ["Spin–orbit coupling may close or invert SnSb₂Te₄'s gap, which these edges don't allow for, so they may be out by a few tenths of an eV.", "Nothing tests how far the two crystals would react in time, or whether this interface could be grown. Other faces, endings or oxygen contents can give very different values."], "caution": "Some of these results are doubtful; see the notes after them.", "substrate": {"formula": "SnSb2Te4", "space_group": "R-3m", "lattice_lengths_A": [4.333, 4.333, 42.31], "face": "(0001)", "cells_in_the_ending": 1, "outer_planes_before_relaxing": "Te, Sb at 1.7 Å", "on_the_relaxed_bare_face": "each element's outermost atom lies at a depth of 0.0 Å for Te, 1.7 Å for Sb and 5.5 Å for Sn", "hse06_gap_eV": 0.22, "r2scan_rvv10_gap_without_spin_orbit_coupling_eV": 0.43, "spin_orbit_coupling_included": true, "bare_ionisation_energy_eV": 4.77, "bare_electron_affinity_eV": 4.55}, "film": {"formula": "PtSe2", "space_group": "P-3m1", "lattice_lengths_A": [3.73, 3.73, 5.346], "face": "(0001)", "cells_in_the_ending": 1, "outer_planes_before_relaxing": "Se, Pt at 1.3 Å, Se at 2.6 Å", "on_the_relaxed_bare_face": "each element's outermost atom lies at a depth of 0.0 Å for Se and 1.3 Å for Pt", "note": "The lattice lengths are the unstrained crystal's, and the bare levels the strained film's.", "bare_work_function_eV": 4.96}, "fit": "4 cells of PtSe₂(0001) on 3 of SnSb₂Te₄(0001), with [2-1-10] along [10-10], in 48.8 Å² and 78 atoms; the film is strained by +0.6% and +0.6% in the plane and −0.9% along its normal", "values": {"electron_barrier_eV": 0.13, "hole_barrier_eV": 0.09, "work_of_separation_J_per_m2": 0.27, "shortest_distance_across_A": 3.46, "interface_dipole_eV": 0.28}, "standard_errors": {"electron_barrier_eV": 0.2, "hole_barrier_eV": 0.2, "interface_dipole_eV": 0.2}, "definitions": {"electron_barrier_eV": "The substrate's conduction edge less the Fermi level.", "hole_barrier_eV": "The Fermi level less the substrate's valence edge.", "work_of_separation_J_per_m2": "The energy to part the interface into two relaxed slabs, with the film still strained.", "shortest_distance_across_A": "The shortest distance between an atom of the substrate and one of the film.", "interface_dipole_eV": "How far joining raises the film's levels against the substrate's, from where a common vacuum level puts them.", "standard_errors": "Rough allowances for tied endings, a field in a slab, charge in r²SCAN's bands or a semimetal's gap on the k-mesh. They aren't statistical, and leave out the method's own error."}, "search": ["the learned potential PET-MAD, with D3's dispersion, relaxed 32 placings, and has a work of separation of 0.31 J/m² for this one", "SnSb₂Te₄ ends, before relaxing and in one cell of its face, in Te, Sb at 1.7 Å", "PtSe₂ ends, before relaxing and in one cell of its face, in Se, Pt at 1.3 Å, Se at 2.6 Å"], "other_endings": [], "bonding": "shortest distance across 3.46 Å (Se–Te, the film's atom first); contacts within 1.17 times their covalent radii and 0.7 Å of both atoms' shortest: none", "structure": {"cell_A": [[0.0, 7.505, 0.0], [-6.499, -3.752, 0.0], [0.0, 0.0, 56.0]], "symbols": "Te Sb Te Sn Te Sb Te Te Sb Te Sn Te Sb Te Te Sb Te Sn Te Sb Te Te Sb Te Sn Te Sb Te Te Sb Te Sn Te Sb Te Te Sb Te Sn Te Sb Te Se Pt Se Se Pt Se Se Pt Se Se Pt Se Se Pt Se Se Pt Se Se Pt Se Se Pt Se Se Pt Se Se Pt Se Se Pt Se Se Pt Se", "substrate_atoms": 42, "positions_from_the_learned_potential_A": [[-2.16, 1.25, 7.27], [-4.33, 0.01, 8.93], [-4.33, 2.5, 10.92], [-2.17, 1.25, 12.79], [-4.33, 0.0, 14.67], [-4.33, 2.5, 16.65], [-2.17, 1.25, 18.3], [-4.33, 0.0, 21.38], [-4.33, 2.5, 23.04], [-2.17, 1.25, 25.01], [-4.33, -0.0, 26.89], [-4.33, 2.49, 28.75], [-2.17, 1.25, 30.75], [-2.2, 3.77, 32.41], [-4.33, -2.5, 7.27], [-6.5, -3.75, 8.93], [-0.0, 2.5, 10.92], [-4.33, 5.0, 12.79], [-6.5, 3.75, 14.67], [-0.0, 2.5, 16.65], [-4.33, 5.0, 18.3], [-6.5, 3.75, 21.38], [-6.5, -1.25, 23.04], [-4.33, 5.0, 25.01], [0.0, 0.0, 26.89], [-0.02, 2.52, 28.75], [-4.33, -2.5, 30.72], [-4.35, -0.05, 32.4], [-6.5, 1.25, 7.27], [-2.16, 3.76, 8.93], [-2.17, -1.25, 10.92], [-6.5, 1.25, 12.79], [-2.17, 3.75, 14.67], [-2.17, 6.25, 16.65], [-0.0, 5.0, 18.3], [-2.17, 3.75, 21.38], [-2.17, 6.25, 23.04], [-0.0, 5.0, 25.01], [-2.17, 3.75, 26.89], [-2.15, 6.26, 28.75], [-0.0, 5.0, 30.75], [-6.46, -3.7, 32.4], [-2.81, 3.03, 48.73], [-4.97, 3.03, 47.44], [-3.89, 4.91, 46.16], [-2.81, 3.04, 43.47], [-4.98, 3.04, 42.18], [-3.89, 4.91, 40.89], [-2.82, 3.02, 38.21], [-4.98, 3.03, 36.93], [-3.9, 4.91, 35.62], [-2.81, -0.72, 48.73], [-4.97, -0.72, 47.44], [-3.89, 1.16, 46.16], [-2.81, -0.72, 43.47], [-4.98, -0.72, 42.18], [-3.89, 1.16, 40.89], [-2.81, -0.73, 38.21], [-4.97, -0.72, 36.92], [-3.89, 1.18, 35.64], [-6.06, 1.16, 48.73], [-1.72, 4.91, 47.44], [-0.64, 6.78, 46.16], [-6.06, 1.16, 43.47], [-1.73, 4.91, 42.18], [-0.64, 6.79, 40.89], [-6.06, 1.15, 38.21], [-1.73, 4.9, 36.93], [-0.67, 6.76, 35.65], [-6.06, -2.6, 48.73], [-1.72, 1.16, 47.44], [-0.64, 3.03, 46.16], [-6.06, -2.59, 43.47], [-1.73, 1.16, 42.18], [-0.64, 3.04, 40.89], [-6.06, -2.59, 38.21], [-1.73, 1.15, 36.93], [-0.63, 3.02, 35.63]], "relaxed_positions_A": [[-2.16, 1.25, 7.27], [-4.33, 0.01, 8.93], [-4.33, 2.5, 10.92], [-2.17, 1.25, 12.79], [-4.33, 0.0, 14.67], [-4.33, 2.5, 16.65], [-2.17, 1.25, 18.3], [-4.33, 0.0, 21.38], [-4.33, 2.5, 23.04], [-2.17, 1.25, 25.01], [-4.33, 0.0, 26.89], [-4.33, 2.48, 28.77], [-2.17, 1.26, 30.75], [-2.2, 3.77, 32.41], [-4.33, -2.5, 7.27], [-6.5, -3.75, 8.93], [-0.0, 2.5, 10.92], [-4.33, 5.0, 12.79], [-6.5, 3.75, 14.67], [0.0, 2.5, 16.65], [-4.33, 5.0, 18.3], [-6.5, 3.75, 21.38], [-6.5, -1.25, 23.04], [-4.33, 5.0, 25.01], [0.0, 0.0, 26.89], [-0.01, 2.51, 28.78], [-4.33, -2.5, 30.72], [-4.35, -0.05, 32.39], [-6.5, 1.25, 7.27], [-2.16, 3.76, 8.93], [-2.17, -1.25, 10.92], [-6.5, 1.25, 12.79], [-2.17, 3.75, 14.67], [-2.17, 6.25, 16.65], [0.0, 5.0, 18.3], [-2.17, 3.75, 21.38], [-2.17, 6.25, 23.04], [0.0, 5.0, 25.01], [-2.17, 3.75, 26.89], [-2.15, 6.27, 28.76], [-0.0, 5.0, 30.75], [-6.45, -3.71, 32.38], [-2.82, 3.02, 48.73], [-4.98, 3.02, 47.44], [-3.9, 4.9, 46.17], [-2.82, 3.03, 43.47], [-4.99, 3.03, 42.18], [-3.9, 4.9, 40.89], [-2.82, 3.02, 38.24], [-4.99, 3.03, 36.96], [-3.91, 4.91, 35.65], [-2.82, -0.73, 48.73], [-4.98, -0.73, 47.44], [-3.9, 1.14, 46.17], [-2.82, -0.73, 43.47], [-4.99, -0.73, 42.18], [-3.9, 1.15, 40.89], [-2.81, -0.72, 38.23], [-4.98, -0.72, 36.96], [-3.9, 1.17, 35.66], [-6.06, 1.14, 48.73], [-1.73, 4.9, 47.44], [-0.65, 6.77, 46.17], [-6.07, 1.15, 43.47], [-1.74, 4.9, 42.18], [-0.65, 6.78, 40.89], [-6.07, 1.15, 38.23], [-1.74, 4.9, 36.96], [-0.67, 6.76, 35.67], [-6.06, -2.61, 48.73], [-1.73, 1.15, 47.44], [-0.65, 3.02, 46.17], [-6.07, -2.6, 43.47], [-1.74, 1.15, 42.18], [-0.65, 3.03, 40.89], [-6.06, -2.59, 38.24], [-1.73, 1.15, 36.96], [-0.64, 3.03, 35.65]], "largest_force_eV_per_A": 0.019}, "notes_on_the_results": {"warnings": ["The Fermi level has reached r²SCAN's own valence band, whose carriers hold it back, so the barriers are less sure. The edges are read just behind the relaxed atoms.", "PtSe₂ has few states at its Fermi level, which its faces, strain or doping can therefore move, and it's calculated without spin–orbit coupling. On this k-mesh its slab shows a gap of 0.30 eV, within which that level is unsure, and the standard errors allow half of it.", "The calculated cell of PtSe₂ differs in shape from its measured one by over 5%, so the fit and the strains may not be the real crystal's."]}, "run_times": ["structure search with the learned potential PET-MAD and D3 (78 atoms): 104 s on 16 vCPUs (AMD EPYC).", "r²SCAN+rVV10 potentials and edges of a bulk crystal in our DFT code (7 atoms): 6 s on 16 vCPUs (AMD EPYC).", "HSE06 band edges of a bulk crystal in our DFT code (7 atoms): 11 s on 16 vCPUs (AMD EPYC).", "r²SCAN+rVV10 relaxation of a slab in our DFT code, 3 runs (36 to 78 atoms): 38 to 424 s each on 16 vCPUs (AMD EPYC, Intel Xeon).", "r²SCAN+rVV10 single point of a slab in our DFT code (78 atoms): 520 s on 60 vCPUs (AMD EPYC).", "r²SCAN+rVV10 single point of a slab in our DFT code, 2 runs (36 to 42 atoms): 99 to 130 s each on 16 vCPUs (AMD EPYC)."]}